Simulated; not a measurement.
{"material": "amorphous Hf₀.₉Dy₀.₁O₁.₉₅ on InP", "family": "amorphous insulators on silicon, germanium and other cubic channels", "design": {"channel": "InP", "host": "Hf", "guest": "Dy", "share": 0.1, "nitrogen": 0}, "what": "one periodic stack of amorphous Hf₀.₉Dy₀.₁O₁.₉₅ and InP(001), with two interfaces", "formula": "Dy4Hf40In48O98P40", "method": "A stack is periodic, with two abrupt interfaces on InP(001), and has no native oxide, interlayer, hydrogen or fixed charge. Both of the channel's faces end in In. The insulator has just enough extra anions to take the electrons of the faces' cut bonds. The insulator was melted and quenched between the faces by the learned potential PET-MAD, with every mass set to 25 u, under restraints that keep the channel whole, its back bonds free of anions, the anions apart and the film unpolarised. Then r²SCAN relaxed it for up to about eight steps at one k-point, with the channel's inner planes held, and lined up the two sides by the potentials at their atoms. The insulator's edges are medians over 6 cells of the glass alone, which PET-MAD quenched and r²SCAN relaxed. They are from PBE0 with 1/ε∞ of exact exchange, in one snapshot of PET-MAD's zero-point and 300 K vibrations. The channel's edges are HSE06's at r²SCAN's lattice, with the valence edge raised as spin–orbit coupling raises r²SCAN's. The code is our DFT code, but for the channel's lattice and spin–orbit shift and the glass's ε∞, which are VASP's.", "check_against_measurements": {"summary": "This method failed its check, against internal photoemission from one group on 12 channels and photoemission from seven groups on silicon. Between channels, a change in the insulator's conduction edge over the channel's valence edge was 0.68 eV off (root mean square), where 0.5 was allowed and predicting no change gives 0.70. A change of insulator was 0.69 eV off for electrons, against 0.64, and 0.87 for holes, against 0.92. Without silica, both were about twice as far off as predicting no change. Against internal photoemission, the conduction edges of insulators other than silica lay 0.5 eV too low on silicon, on average, and 0.5 eV too high on germanium. Barriers for holes were 0.7 eV too high on average, and Al₂O₃'s and HfO₂'s on silicon 0.9 to 2.3 eV too high. Nine of the alloy channels weren't compared, SiGe among them. The channel's gap, which the barrier for electrons subtracts, is unchecked, as are the density, the permittivity and the bonds.", "properties": {}}, "known_limit": "Where our DFT code holds a lanthanide's 4f shell in the core, it uses pslibrary's PAW files with an added f projector. That projector was set by agreement with VASP, so a repeat in VASP isn't wholly independent.", "caveats": ["The potential feels no long-range field, and it sets where the ions near the interface end up, and so the interface's dipole. Melting eight pairs again in r²SCAN moved their mean barriers by up to 0.7 eV, and the standard errors leave that out.", "A stack has a gap if r²SCAN gives it over 0.3 eV at its one k-point. The others are averaged in, and the mean is unsound if they are the majority.", "The learned potential treated Dy as Y. DFT has Dy with its 4f shell in the core, so the edges leave out any 4f levels.", "By our own rule, a cell is partly crystallised if its cations' strongest Bragg peak is over half a perfect crystal's. Glassy ones have 0.15 to 0.4 of it, and some lie between.", "The hybrid's gaps of these glasses can miss those of real films by about 2 eV either way. Silica's is 9.9 eV against a measured 8.9 (Afanas'ev and Stesmans, 2000)."], "this_stack": {"electron_barrier_ev": 2.867, "hole_barrier_ev": 1.822, "r2scan_gap_at_one_k_point_ev": 1.469}, "mean_of_all_stacks": {"electron_barrier_ev": 2.571, "hole_barrier_ev": 2.119, "percent_with_a_gap": 100.0}, "partly_crystallised": false, "strongest_bragg_peak_of_the_cations": 0.267, "mean_atom_of_the_channel_faces": {"bonds_to_insulator_anions": 2.188, "bonds_to_insulator_cations": 0.062, "bonds_along_the_face": 0.0, "share_with_under_four_bonds": 0.125}, "largest_force_left_ev_angstrom": 0.127, "quench_ps": 13.8, "structure_from_learned_potential": {"lattice_angstrom": [[11.81, 0.0, 0.0], [0.0, 11.81, 0.0], [0.0, 0.0, 31.17]], "sites_fractional": [["In", 0.0104, 0.9962, 0.4814], ["In", 0.2358, 0.2575, 0.4721], ["In", 0.9951, 0.4947, 0.4613], ["In", 0.2856, 0.7441, 0.4781], ["In", 0.4801, 0.9658, 0.4605], ["In", 0.7622, 0.2628, 0.4741], ["In", 0.4652, 0.482, 0.4835], ["In", 0.7619, 0.7676, 0.4717], ["P", 0.1273, 0.3736, 0.4187], ["P", 0.3736, 0.1287, 0.4294], ["P", 0.1375, 0.867, 0.4347], ["P", 0.3881, 0.6176, 0.4253], ["P", 0.6173, 0.3766, 0.4318], ["P", 0.8837, 0.1213, 0.4304], ["P", 0.636, 0.8782, 0.42], ["P", 0.8715, 0.6329, 0.4244], ["In", 0.9954, 0.2442, 0.378], ["In", 0.2469, 0.9977, 0.3808], ["In", 0.0073, 0.7553, 0.3802], ["In", 0.2559, 0.5052, 0.3773], ["In", 0.5043, 0.2524, 0.3802], ["In", 0.7602, 0.0113, 0.3779], ["In", 0.5029, 0.748, 0.3773], ["In", 0.7424, 0.4969, 0.3805], ["P", 0.125, 0.125, 0.3315], ["P", 0.375, 0.375, 0.3315], ["P", 0.125, 0.625, 0.3315], ["P", 0.375, 0.875, 0.3315], ["P", 0.625, 0.125, 0.3315], ["P", 0.875, 0.375, 0.3315], ["P", 0.625, 0.625, 0.3315], ["P", 0.875, 0.875, 0.3315], ["In", 0.0, 0.0, 0.2842], ["In", 0.25, 0.25, 0.2842], ["In", 0.0, 0.5, 0.2842], ["In", 0.25, 0.75, 0.2842], ["In", 0.5, 0.0, 0.2842], ["In", 0.75, 0.25, 0.2842], ["In", 0.5, 0.5, 0.2842], ["In", 0.75, 0.75, 0.2842], ["P", 0.125, 0.375, 0.2368], ["P", 0.375, 0.125, 0.2368], ["P", 0.125, 0.875, 0.2368], ["P", 0.375, 0.625, 0.2368], ["P", 0.625, 0.375, 0.2368], ["P", 0.875, 0.125, 0.2368], ["P", 0.625, 0.875, 0.2368], ["P", 0.875, 0.625, 0.2368], ["In", 0.0, 0.25, 0.1894], ["In", 0.25, 0.0, 0.1894], ["In", 0.0, 0.75, 0.1894], ["In", 0.25, 0.5, 0.1894], ["In", 0.5, 0.25, 0.1894], ["In", 0.75, 0.0, 0.1894], ["In", 0.5, 0.75, 0.1894], ["In", 0.75, 0.5, 0.1894], ["P", 0.125, 0.125, 0.1421], ["P", 0.375, 0.375, 0.1421], ["P", 0.125, 0.625, 0.1421], ["P", 0.375, 0.875, 0.1421], ["P", 0.625, 0.125, 0.1421], ["P", 0.875, 0.375, 0.1421], ["P", 0.625, 0.625, 0.1421], ["P", 0.875, 0.875, 0.1421], ["In", 0.9981, 0.0034, 0.0936], ["In", 0.2377, 0.2606, 0.0942], ["In", 0.9985, 0.502, 0.0972], ["In", 0.2452, 0.7583, 0.0929], ["In", 0.4919, 0.0072, 0.0922], ["In", 0.7377, 0.2567, 0.0916], ["In", 0.4967, 0.505, 0.0913], ["In", 0.7422, 0.755, 0.0948], ["P", 0.1204, 0.3949, 0.0461], ["P", 0.3504, 0.127, 0.0475], ["P", 0.1332, 0.8973, 0.0423], ["P", 0.3743, 0.6399, 0.0428], ["P", 0.6105, 0.3798, 0.037], ["P", 0.8614, 0.1226, 0.0451], ["P", 0.6199, 0.8774, 0.0442], ["P", 0.8679, 0.6219, 0.0514], ["In", 0.9797, 0.266, 0.0062], ["In", 0.2414, 0.0462, 0.9767], ["In", 0.9998, 0.7565, 0.0141], ["In", 0.2472, 0.5346, 0.9905], ["In", 0.4351, 0.2764, 0.9977], ["In", 0.7405, 0.9997, 0.9942], ["In", 0.4804, 0.7824, 0.9923], ["In", 0.7616, 0.5009, 0.9949], ["O", 0.8865, 0.1513, 0.9203], ["Hf", 0.6265, 0.9431, 0.6293], ["Hf", 0.5475, 0.7942, 0.5518], ["O", 0.0178, 0.9923, 0.5498], ["O", 0.2827, 0.1391, 0.7144], ["Hf", 0.8454, 0.0108, 0.8897], ["Dy", 0.452, 0.1838, 0.7425], ["Dy", 0.2, 0.3164, 0.7438], ["O", 0.9597, 0.7715, 0.5918], ["O", 0.9532, 0.8695, 0.6891], ["O", 0.5327, 0.8453, 0.8082], ["O", 0.4953, 0.9423, 0.5834], ["O", 0.1892, 0.9049, 0.7116], ["O", 0.0972, 0.1042, 0.6382], ["O", 0.6702, 0.7961, 0.8941], ["Hf", 0.0626, 0.8995, 0.8402], ["O", 0.7038, 0.833, 0.7385], ["Hf", 0.6436, 0.1828, 0.8358], ["Hf", 0.0356, 0.402, 0.8319], ["O", 0.9621, 0.3037, 0.7812], ["O", 0.477, 0.1232, 0.8598], ["O", 0.4339, 0.9153, 0.881], ["Hf", 0.9655, 0.3842, 0.5526], ["O", 0.8606, 0.3981, 0.8466], ["Hf", 0.5116, 0.6931, 0.6672], ["Hf", 0.7855, 0.1908, 0.5827], ["O", 0.2391, 0.2226, 0.8894], ["O", 0.5181, 0.8698, 0.6712], ["O", 0.5425, 0.294, 0.6027], ["Hf", 0.291, 0.8139, 0.9147], ["O", 0.489, 0.7526, 0.7358], ["O", 0.1279, 0.3231, 0.5633], ["Hf", 0.5663, 0.9263, 0.7358], ["O", 0.435, 0.3686, 0.8582], ["O", 0.6407, 0.1002, 0.605], ["Hf", 0.8171, 0.7445, 0.9179], ["O", 0.8237, 0.9106, 0.9463], ["O", 0.6607, 0.6453, 0.6988], ["O", 0.0682, 0.5057, 0.5212], ["O", 0.0298, 0.333, 0.8922], ["O", 0.183, 0.3321, 0.8149], ["Hf", 0.3242, 0.7976, 0.7232], ["Hf", 0.4825, 0.0444, 0.9239], ["Hf", 0.0025, 0.5331, 0.7185], ["O", 0.9642, 0.0522, 0.8393], ["O", 0.0383, 0.7529, 0.8053], ["O", 0.5491, 0.3068, 0.7034], ["O", 0.2368, 0.9369, 0.8182], ["O", 0.7519, 0.5525, 0.7873], ["O", 0.5403, 0.5369, 0.7546], ["O", 0.4698, 0.5228, 0.6657], ["Hf", 0.3268, 0.2568, 0.8391], ["O", 0.1205, 0.1946, 0.9717], ["O", 0.2748, 0.1407, 0.5845], ["O", 0.1198, 0.5474, 0.8541], ["O", 0.8908, 0.3761, 0.4935], ["O", 0.5468, 0.49, 0.5395], ["O", 0.9047, 0.1012, 0.7166], ["O", 0.3519, 0.4591, 0.5965], ["Hf", 0.0754, 0.6307, 0.9121], ["O", 0.8073, 0.3585, 0.5814], ["Hf", 0.8329, 0.4221, 0.645], ["O", 0.9161, 0.6951, 0.7423], ["O", 0.3927, 0.9236, 0.9637], ["Hf", 0.4706, 0.4664, 0.8084], ["O", 0.7077, 0.0389, 0.8584], ["O", 0.773, 0.4122, 0.7184], ["O", 0.4203, 0.8492, 0.504], ["O", 0.9779, 0.4073, 0.6785], ["Hf", 0.524, 0.7559, 0.8706], ["O", 0.1637, 0.4859, 0.7227], ["O", 0.6296, 0.7158, 0.5071], ["O", 0.9393, 0.5044, 0.5982], ["O", 0.4329, 0.1411, 0.6467], ["O", 0.1387, 0.1333, 0.5013], ["O", 0.9717, 0.7127, 0.9527], ["Hf", 0.7893, 0.3783, 0.7859], ["Hf", 0.6282, 0.6853, 0.7787], ["O", 0.3436, 0.7308, 0.8575], ["O", 0.7535, 0.8422, 0.646], ["O", 0.8725, 0.8754, 0.5037], ["Hf", 0.221, 0.6616, 0.8228], ["O", 0.3871, 0.9487, 0.7491], ["O", 0.3218, 0.3835, 0.5052], ["Hf", 0.1729, 0.3159, 0.9329], ["O", 0.6153, 0.0543, 0.6909], ["O", 0.2125, 0.7224, 0.7597], ["O", 0.3808, 0.3313, 0.7728], ["O", 0.7819, 0.1945, 0.795], ["Hf", 0.6072, 0.207, 0.6574], ["O", 0.9125, 0.6342, 0.8777], ["O", 0.2901, 0.6208, 0.523], ["O", 0.6671, 0.4697, 0.6407], ["O", 0.5549, 0.0642, 0.781], ["O", 0.7418, 0.6253, 0.9515], ["O", 0.1428, 0.7666, 0.8768], ["O", 0.1971, 0.9537, 0.9228], ["Hf", 0.4243, 0.9814, 0.8203], ["O", 0.2505, 0.3279, 0.6682], ["O", 0.453, 0.7267, 0.9301], ["O", 0.082, 0.6674, 0.6848], ["Hf", 0.8537, 0.3083, 0.9054], ["Hf", 0.8033, 0.7493, 0.6944], ["O", 0.9767, 0.5153, 0.7838], ["Hf", 0.8838, 0.6522, 0.813], ["O", 0.3314, 0.1222, 0.7966], ["Hf", 0.9414, 0.1323, 0.7791], ["O", 0.8633, 0.3703, 0.9664], ["O", 0.1065, 0.1564, 0.7608], ["Hf", 0.8736, 0.8964, 0.5688], ["O", 0.8746, 0.6039, 0.6659], ["Dy", 0.4613, 0.1288, 0.5781], ["Hf", 0.5225, 0.4618, 0.5997], ["O", 0.6971, 0.8757, 0.568], ["Hf", 0.6152, 0.4661, 0.7051], ["O", 0.9242, 0.8607, 0.8753], ["Hf", 0.2098, 0.0257, 0.7607], ["O", 0.7565, 0.7526, 0.8129], ["O", 0.9465, 0.207, 0.5607], ["O", 0.2155, 0.6882, 0.9497], ["O", 0.6995, 0.2694, 0.8845], ["O", 0.0445, 0.9494, 0.773], ["Hf", 0.9579, 0.028, 0.6662], ["O", 0.1601, 0.5694, 0.606], ["O", 0.1217, 0.4864, 0.9436], ["Hf", 0.2282, 0.4854, 0.552], ["O", 0.3383, 0.7034, 0.6714], ["O", 0.7698, 0.2492, 0.6478], ["O", 0.5496, 0.6179, 0.8324], ["Dy", 0.2704, 0.5179, 0.6613], ["O", 0.6211, 0.3405, 0.7984], ["O", 0.3254, 0.547, 0.8033], ["Hf", 0.0563, 0.8006, 0.7382], ["O", 0.5331, 0.6909, 0.6027], ["O", 0.7056, 0.1773, 0.5269], ["O", 0.3151, 0.3806, 0.9668], ["O", 0.3855, 0.1572, 0.9504], ["Hf", 0.1068, 0.1432, 0.5652], ["Hf", 0.0135, 0.6402, 0.6245], ["O", 0.8595, 0.0334, 0.6127], ["O", 0.6225, 0.0638, 0.9532], ["Hf", 0.2637, 0.1731, 0.6515]]}, "structure_after_r2scan": {"lattice_angstrom": [[11.81, 0.0, 0.0], [0.0, 11.81, 0.0], [0.0, 0.0, 31.17]], "sites_fractional": [["In", 0.0129, 0.9918, 0.4835], ["In", 0.241, 0.2516, 0.4738], ["In", 0.9998, 0.4916, 0.4638], ["In", 0.291, 0.7384, 0.4801], ["In", 0.4808, 0.9618, 0.4623], ["In", 0.7647, 0.2615, 0.4756], ["In", 0.4596, 0.4936, 0.4886], ["In", 0.7627, 0.7639, 0.4736], ["P", 0.1312, 0.371, 0.4206], ["P", 0.377, 0.125, 0.4295], ["P", 0.1397, 0.8627, 0.4364], ["P", 0.3908, 0.6172, 0.425], ["P", 0.6179, 0.3784, 0.4343], ["P", 0.8869, 0.1193, 0.4317], ["P", 0.6385, 0.8776, 0.4215], ["P", 0.8742, 0.629, 0.4262], ["In", 0.9965, 0.2448, 0.379], ["In", 0.2466, 0.9958, 0.3814], ["In", 0.0065, 0.7536, 0.381], ["In", 0.2558, 0.5046, 0.3778], ["In", 0.5076, 0.2545, 0.3811], ["In", 0.761, 0.012, 0.3785], ["In", 0.5048, 0.7497, 0.3776], ["In", 0.7424, 0.4952, 0.3816], ["P", 0.125, 0.125, 0.3315], ["P", 0.375, 0.375, 0.3315], ["P", 0.125, 0.625, 0.3315], ["P", 0.375, 0.875, 0.3315], ["P", 0.625, 0.125, 0.3315], ["P", 0.875, 0.375, 0.3315], ["P", 0.625, 0.625, 0.3315], ["P", 0.875, 0.875, 0.3315], ["In", 0.0, 0.0, 0.2842], ["In", 0.25, 0.25, 0.2842], ["In", 0.0, 0.5, 0.2842], ["In", 0.25, 0.75, 0.2842], ["In", 0.5, 0.0, 0.2842], ["In", 0.75, 0.25, 0.2842], ["In", 0.5, 0.5, 0.2842], ["In", 0.75, 0.75, 0.2842], ["P", 0.125, 0.375, 0.2368], ["P", 0.375, 0.125, 0.2368], ["P", 0.125, 0.875, 0.2368], ["P", 0.375, 0.625, 0.2368], ["P", 0.625, 0.375, 0.2368], ["P", 0.875, 0.125, 0.2368], ["P", 0.625, 0.875, 0.2368], ["P", 0.875, 0.625, 0.2368], ["In", 0.0, 0.25, 0.1894], ["In", 0.25, 0.0, 0.1894], ["In", 0.0, 0.75, 0.1894], ["In", 0.25, 0.5, 0.1894], ["In", 0.5, 0.25, 0.1894], ["In", 0.75, 0.0, 0.1894], ["In", 0.5, 0.75, 0.1894], ["In", 0.75, 0.5, 0.1894], ["P", 0.125, 0.125, 0.1421], ["P", 0.375, 0.375, 0.1421], ["P", 0.125, 0.625, 0.1421], ["P", 0.375, 0.875, 0.1421], ["P", 0.625, 0.125, 0.1421], ["P", 0.875, 0.375, 0.1421], ["P", 0.625, 0.625, 0.1421], ["P", 0.875, 0.875, 0.1421], ["In", 0.9991, 0.0026, 0.0937], ["In", 0.239, 0.2593, 0.0941], ["In", 0.9989, 0.5018, 0.097], ["In", 0.2461, 0.7568, 0.0926], ["In", 0.494, 0.0052, 0.0922], ["In", 0.7388, 0.2556, 0.0915], ["In", 0.4982, 0.5029, 0.0914], ["In", 0.7436, 0.7534, 0.095], ["P", 0.1213, 0.3933, 0.0465], ["P", 0.3507, 0.1219, 0.0487], ["P", 0.1348, 0.8977, 0.0423], ["P", 0.3761, 0.6365, 0.044], ["P", 0.6125, 0.3765, 0.0374], ["P", 0.8629, 0.1212, 0.0458], ["P", 0.623, 0.8752, 0.0446], ["P", 0.8697, 0.6226, 0.0514], ["In", 0.9824, 0.2621, 0.0063], ["In", 0.2422, 0.0382, 0.9778], ["In", 0.9988, 0.7597, 0.0134], ["In", 0.2497, 0.5292, 0.9919], ["In", 0.4383, 0.2689, 0.9987], ["In", 0.746, 0.996, 0.9944], ["In", 0.4858, 0.7754, 0.9936], ["In", 0.765, 0.4979, 0.9961], ["O", 0.8918, 0.146, 0.925], ["Hf", 0.6341, 0.9344, 0.6309], ["Hf", 0.551, 0.7881, 0.5536], ["O", 0.0241, 0.9855, 0.5518], ["O", 0.2893, 0.1306, 0.7164], ["Hf", 0.8599, 0.006, 0.8918], ["Dy", 0.4602, 0.1707, 0.7436], ["Dy", 0.2118, 0.3078, 0.7461], ["O", 0.9682, 0.7642, 0.5941], ["O", 0.9616, 0.8613, 0.6915], ["O", 0.5395, 0.8351, 0.8108], ["O", 0.5024, 0.9371, 0.5857], ["O", 0.1975, 0.8966, 0.7133], ["O", 0.1067, 0.0954, 0.64], ["O", 0.6709, 0.7926, 0.8985], ["Hf", 0.073, 0.8915, 0.8422], ["O", 0.7129, 0.8223, 0.7416], ["Hf", 0.6524, 0.1722, 0.8378], ["Hf", 0.0436, 0.3924, 0.8338], ["O", 0.9697, 0.2937, 0.7838], ["O", 0.4852, 0.1128, 0.8624], ["O", 0.4383, 0.9051, 0.8832], ["Hf", 0.973, 0.3771, 0.5543], ["O", 0.8672, 0.3911, 0.8483], ["Hf", 0.5204, 0.6847, 0.669], ["Hf", 0.794, 0.1838, 0.5846], ["O", 0.2474, 0.2159, 0.8916], ["O", 0.5272, 0.8613, 0.6736], ["O", 0.5517, 0.2858, 0.6055], ["Hf", 0.296, 0.8047, 0.9164], ["O", 0.4977, 0.7433, 0.7378], ["O", 0.1371, 0.3174, 0.5652], ["Hf", 0.5761, 0.9167, 0.7383], ["O", 0.4427, 0.3591, 0.8607], ["O", 0.65, 0.0922, 0.6076], ["Hf", 0.8216, 0.7383, 0.9175], ["O", 0.8341, 0.9044, 0.9484], ["O", 0.6692, 0.6367, 0.7008], ["O", 0.0765, 0.5016, 0.5236], ["O", 0.0351, 0.3235, 0.8942], ["O", 0.1918, 0.3238, 0.8172], ["Hf", 0.3337, 0.7908, 0.7244], ["Hf", 0.4844, 0.0355, 0.926], ["Hf", 0.011, 0.5229, 0.7204], ["O", 0.9769, 0.0464, 0.842], ["O", 0.0483, 0.7438, 0.8068], ["O", 0.5587, 0.2971, 0.7061], ["O", 0.246, 0.9273, 0.8204], ["O", 0.7614, 0.5441, 0.7889], ["O", 0.5492, 0.5265, 0.7569], ["O", 0.4783, 0.5142, 0.6679], ["Hf", 0.3352, 0.2473, 0.841], ["O", 0.1253, 0.1899, 0.9738], ["O", 0.2836, 0.1347, 0.5865], ["O", 0.1263, 0.5382, 0.8557], ["O", 0.897, 0.3712, 0.4957], ["O", 0.554, 0.4817, 0.5419], ["O", 0.9169, 0.0915, 0.7182], ["O", 0.3598, 0.451, 0.5989], ["Hf", 0.0795, 0.6235, 0.9129], ["O", 0.8154, 0.3516, 0.5833], ["Hf", 0.8419, 0.4142, 0.6469], ["O", 0.924, 0.6874, 0.7445], ["O", 0.3936, 0.914, 0.9657], ["Hf", 0.4803, 0.4556, 0.8108], ["O", 0.7206, 0.0318, 0.862], ["O", 0.7802, 0.4043, 0.7206], ["O", 0.422, 0.845, 0.5065], ["O", 0.9847, 0.3954, 0.6818], ["Hf", 0.5294, 0.7459, 0.8726], ["O", 0.1717, 0.4776, 0.7249], ["O", 0.6295, 0.709, 0.5083], ["O", 0.952, 0.4941, 0.6014], ["O", 0.4414, 0.133, 0.6493], ["O", 0.144, 0.1275, 0.5033], ["O", 0.9745, 0.705, 0.9533], ["Hf", 0.7977, 0.3682, 0.7877], ["Hf", 0.637, 0.6744, 0.781], ["O", 0.3502, 0.7188, 0.8599], ["O", 0.7615, 0.8346, 0.6485], ["O", 0.8756, 0.87, 0.506], ["Hf", 0.2296, 0.6509, 0.8241], ["O", 0.3973, 0.9414, 0.7511], ["O", 0.3273, 0.3751, 0.5079], ["Hf", 0.1783, 0.3089, 0.9342], ["O", 0.6221, 0.0469, 0.6941], ["O", 0.2248, 0.7152, 0.7616], ["O", 0.3908, 0.3196, 0.7753], ["O", 0.7918, 0.1834, 0.7974], ["Hf", 0.6176, 0.1978, 0.6601], ["O", 0.9184, 0.6264, 0.8788], ["O", 0.3129, 0.6063, 0.523], ["O", 0.6762, 0.463, 0.6427], ["O", 0.5642, 0.0548, 0.7838], ["O", 0.7464, 0.6216, 0.9526], ["O", 0.15, 0.757, 0.8784], ["O", 0.2003, 0.9452, 0.9234], ["Hf", 0.4324, 0.9715, 0.8224], ["O", 0.262, 0.3201, 0.6709], ["O", 0.4564, 0.7162, 0.9323], ["O", 0.0911, 0.6594, 0.6867], ["Hf", 0.8583, 0.302, 0.907], ["Hf", 0.8112, 0.7401, 0.6965], ["O", 0.9858, 0.5056, 0.7854], ["Hf", 0.8928, 0.6442, 0.8138], ["O", 0.3402, 0.1124, 0.7985], ["Hf", 0.9515, 0.1227, 0.781], ["O", 0.8651, 0.3664, 0.9676], ["O", 0.1172, 0.1491, 0.765], ["Hf", 0.8801, 0.8877, 0.5708], ["O", 0.8846, 0.5952, 0.6682], ["Dy", 0.4693, 0.123, 0.5807], ["Hf", 0.531, 0.4528, 0.6019], ["O", 0.7026, 0.8654, 0.5703], ["Hf", 0.6229, 0.457, 0.7068], ["O", 0.9341, 0.8533, 0.8772], ["Hf", 0.2181, 0.0172, 0.7627], ["O", 0.7629, 0.7413, 0.8175], ["O", 0.9562, 0.2012, 0.5642], ["O", 0.2177, 0.6827, 0.9527], ["O", 0.705, 0.2605, 0.887], ["O", 0.0532, 0.9411, 0.7753], ["Hf", 0.968, 0.0187, 0.6676], ["O", 0.1703, 0.5637, 0.6077], ["O", 0.1262, 0.4798, 0.9448], ["Hf", 0.2361, 0.4746, 0.5543], ["O", 0.3477, 0.6942, 0.6734], ["O", 0.7791, 0.2413, 0.65], ["O", 0.5579, 0.607, 0.835], ["Dy", 0.2793, 0.5108, 0.6632], ["O", 0.6311, 0.3309, 0.8016], ["O", 0.3339, 0.5353, 0.806], ["Hf", 0.0658, 0.7913, 0.74], ["O", 0.5398, 0.6854, 0.6047], ["O", 0.7154, 0.1719, 0.5288], ["O", 0.3186, 0.3743, 0.9693], ["O", 0.3873, 0.1471, 0.9528], ["Hf", 0.1155, 0.1355, 0.5671], ["Hf", 0.023, 0.633, 0.6265], ["O", 0.8673, 0.024, 0.6147], ["O", 0.6208, 0.0588, 0.9567], ["Hf", 0.2724, 0.1656, 0.6534]]}, "definitions": "The barrier for holes is the channel's valence edge less the insulator's, and that for electrons is the insulator's conduction edge less the channel's. By our own rule, the glass's valence edge passes over one filled level for every 20 anions, which in oxides usually puts it 0.2 to 0.7 eV under the highest, and with nitrogen can put it further. Its conduction edge passes over up to as many empty levels that are spread over fewer than ten atoms.", "run_times": ["r²SCAN and HSE06 on the channel's crystal in our DFT code (8 atoms): 28 s on 16 vCPUs (AMD EPYC).", "melt, quench and vibrations of the glass with PET-MAD, 6 runs (103 atoms): 875 to 1,876 s each on 4 vCPUs (AMD EPYC, Intel Xeon).", "r²SCAN relaxation of the glass in our DFT code, 6 runs (103 atoms): 170 to 494 s each on 16 vCPUs (AMD EPYC, Intel Xeon).", "levels of the glass in our DFT code, once with HSE06 and twice with dielectric-dependent PBE0, 6 runs (103 atoms): 437 to 1,045 s each on 16 vCPUs (AMD EPYC, Intel Xeon).", "melt and quench of the insulator on the channel with PET-MAD, 10 runs (230 atoms): 930 to 1,713 s each on 16 vCPUs (AMD EPYC, Intel Xeon).", "r²SCAN relaxation of the stack in our DFT code, 10 runs (230 atoms): 252 to 685 s each on 16 vCPUs (AMD EPYC, Intel Xeon)."]}